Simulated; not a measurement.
{"formula": "Mn2PaSe6", "space_group": "C2/m", "property": "electric field gradients and quadrupole couplings", "method": {"name": "r²SCAN+rVV10", "program": "dft", "known_error": "In our tests on 74 crystals, none a known magnet or with a U, 83 quadrupole couplings lay typically 10% from the measured ones, but small ones can be far off, and in four salts with nearly degenerate d orbitals Fe's Mössbauer splittings were mostly 1.6 to 3 times too large."}, "notes": ["The gradients are for atoms at rest. Vzz is the tensor's principal value of largest size. A coupling is the size of eQVzz/h, for the isotope's tabulated quadrupole moment Q (Stone, IAEA, INDC(NDS)-0833, 2021). A site's number counts its element's sites in the structure's order.", "Spin–orbit coupling is left out, which can move the gradients at and beside Pa. In our tests it moved some heavy elements' by next to nothing, and Bi's in Bi₂Se₃ by over half.", "The gradients are those of the magnetic state, whose order, uneven filling of the orbitals or slight distortion can give a site a gradient or an asymmetry that the structure's symmetry forbids. Where it makes a site's atoms differ, the largest is given. An NQR line leaves out the hyperfine field of that order, which would split it.", "The remaining notes are on the crystal's structure and ground state.", "Few compounds of Pa have been made, so a missing competing phase is likelier than usual.", "Without a U, r²SCAN+rVV10 can turn an insulating sulfide or selenide with moments into a metal, as r²SCAN did GaV₄S₈ in our tests, though most such metals had no gap in HSE06 either.", "r²SCAN+rVV10 can give a metal moments that are too large, or that the real one lacks, and can choose the wrong order."], "caution": "Some of these results are doubtful; see the notes after them.", "structure": {"cell": {"a": 13.682, "b": 3.828, "c": 8.718, "beta": 105.88}, "sites": [["Mn", "4i", 0.3297, 0, 0.6619], ["Pa", "2a", 0, 0, 0], ["Se", "4i", 0.147, 0, 0.519], ["Se", "4i", 0.2031, 0, 0.1545], ["Se", "4i", 0.476, 0, 0.2184]], "relaxed_in": "r²SCAN+rVV10", "starting_structure": "a calculated one from the Alexandria database"}, "values": {"sites": {"Mn": {"Vzz_1e21_V_per_m2": 0.58, "asymmetry": 0.61, "Vzz_axis": "at 72° to its shortest bond (to Se)", "isotope": "55Mn", "quadrupole_coupling_size_MHz": 4.6, "highest_NQR_line_MHz": 1.3}, "Pa": {"Vzz_1e21_V_per_m2": null}, "Se1": {"Vzz_1e21_V_per_m2": -7.78, "asymmetry": 0.01}, "Se2": {"Vzz_1e21_V_per_m2": -16.8, "asymmetry": 0.18}, "Se3": {"Vzz_1e21_V_per_m2": 14.3, "asymmetry": 0.46}}}, "ground_state": {"method": "r²SCAN+rVV10", "program": "dft", "energy_above_hull_meV_per_atom": 85, "magnetic_order": "ferromagnetic"}, "notes_on_the_results": {"notes": ["In 10²¹ V/m², Vzz comes out as −8.28 (asymmetry 0.86) at Pa. That isn't given as a value, since the f shell may be partly filled, and this calculation can't be relied on for which of its orbitals are filled.", "By Löwdin's projections, Mn's d orbitals hold 5.39 electrons, and dxy + dx²−y² − (dxz + dyz)/2 − dz² is 0.00, with z along the axis of Vzz. These counts move charge from anions to cations, so they compare only between sites with like neighbours, and to about 0.03 electron. A positive imbalance makes Vzz more positive, but uneven p orbitals, which aren't counted, often outweigh it.", "At Se1, Se2 and Se3, a coarser mesh of k-points may change the gradient by up to a quarter, or by 0.04 × 10²¹ V/m² where it is small.", "Where the asymmetry is near 1, Vzz's sign and axis say little."]}, "run_times": {"this_property": ["r²SCAN+rVV10 single point with electric field gradients, 2 runs (9 atoms, spin-polarised): 2.1 min (972 k-points) and 4.4 min (1,800 k-points) on 16 vCPUs (Intel Xeon).", "r²SCAN+rVV10 single point (9 atoms, 640 k-points, spin-polarised): 82 s on 16 vCPUs (Intel Xeon).", "Together these used 2.1 vCPU-hours."]}}